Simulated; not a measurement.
{"series": "The ions of TiCl₃₋ₙBrₙ, in the gas", "what_changes": "the number of Cl ligands that Br replaces, n", "about": "These values are gathered from the members' own records, and the series may have further members that aren't given here. A pair of members is compared in the methods that have both. The methods disagree on it if two put it in opposite orders, each by more than any stated margin, and it's otherwise too close to tell if one is within that margin. Signs are counted likewise. A percentage is null where the mean size is within the margin. Agreement between methods doesn't show that they're right.", "quantities": [{"quantity": "the vertical ionisation energy, in eV", "methods_and_checks": ["Single points in PySCF, in a triple-zeta basis with diffuse functions (quadruple zeta for CCSD(T)), on ωB97X-D3(BJ) structures, with a shared spin–orbit shift and, unless the value is vertical, zero-point energy. A member may never have been made. The check that follows covers only the members that are marked as within it. On 24 measured vertical ionisation energies of transition metals' compounds (d⁰ and d¹⁰ halides and oxides, metallocenes and two carbonyls), ωB97M-V is off by a mean of 0.22 eV (2.3%), which passes the limit of 5% that was set beforehand, as do its trends."], "members": [{"member": "TiCl3", "note": "It's within the check. CCSD(T) is unsure, since its triples move it by 0.82 eV for this value.", "ωB97M-V": 9.45, "PBE0-D3(BJ)": 9.24, "r²SCAN-D4": 8.87, "B2GP-PLYP-D3(BJ)": 8.96, "CCSD(T)": 9.1}, {"member": "TiCl2Br", "note": "It's within the check. ωB97M-V is 0.41 eV from CCSD(T) for this value, so the main value is unsure. CCSD(T) is unsure, since its triples move it by 0.86 eV for this value.", "ωB97M-V": 9.35, "PBE0-D3(BJ)": 9.11, "r²SCAN-D4": 8.75, "B2GP-PLYP-D3(BJ)": 8.78, "CCSD(T)": 8.95}, {"member": "TiClBr2", "note": "It's within the check. ωB97M-V is 0.46 eV from CCSD(T) for this value, so the main value is unsure. CCSD(T) is unsure, since its triples move it by 0.89 eV for this value.", "ωB97M-V": 9.27, "PBE0-D3(BJ)": 9.0, "r²SCAN-D4": 8.64, "B2GP-PLYP-D3(BJ)": 8.61, "CCSD(T)": 8.81}, {"member": "TiBr3", "note": "It's within the check. ωB97M-V is 0.51 eV from CCSD(T) for this value, so the main value is unsure. CCSD(T) is unsure, since its triples move it by 0.92 eV for this value.", "ωB97M-V": 9.18, "PBE0-D3(BJ)": 8.89, "r²SCAN-D4": 8.53, "B2GP-PLYP-D3(BJ)": 8.45, "CCSD(T)": 8.67}], "agreement": {"margin": 0.05, "all methods": {"on_each_member's_sign": {"agree": 4, "disagree": 0}, "on_each_pair's_order": {"agree": 6, "disagree": 0}}, "PBE0-D3(BJ) against ωB97M-V": {"on_each_member's_sign": {"agree": 4, "disagree": 0}, "on_each_pair's_order": {"agree": 6, "disagree": 0}, "mean_difference": -0.252, "mean_absolute_difference_as_percent_of_the_mean_size": 2.7, "mean_absolute_difference_in_changes_between_members_as_percent_of_their_mean_size": 30.3}, "r²SCAN-D4 against ωB97M-V": {"on_each_member's_sign": {"agree": 4, "disagree": 0}, "on_each_pair's_order": {"agree": 6, "disagree": 0}, "mean_difference": -0.615, "mean_absolute_difference_as_percent_of_the_mean_size": 6.6, "mean_absolute_difference_in_changes_between_members_as_percent_of_their_mean_size": 27.0}, "B2GP-PLYP-D3(BJ) against ωB97M-V": {"on_each_member's_sign": {"agree": 4, "disagree": 0}, "on_each_pair's_order": {"agree": 6, "disagree": 0}, "mean_difference": -0.612, "mean_absolute_difference_as_percent_of_the_mean_size": 6.6, "mean_absolute_difference_in_changes_between_members_as_percent_of_their_mean_size": 91.0}, "CCSD(T) against ωB97M-V": {"on_each_member's_sign": {"agree": 4, "disagree": 0}, "on_each_pair's_order": {"agree": 6, "disagree": 0}, "mean_difference": -0.43, "mean_absolute_difference_as_percent_of_the_mean_size": 4.6, "mean_absolute_difference_in_changes_between_members_as_percent_of_their_mean_size": 60.7}}}, {"quantity": "the adiabatic ionisation energy, in eV", "methods_and_checks": ["Single points in PySCF, in a triple-zeta basis with diffuse functions (quadruple zeta for CCSD(T)), on ωB97X-D3(BJ) structures, with a shared spin–orbit shift and, unless the value is vertical, zero-point energy. A member may never have been made. Each ion has the lowest form that any start reached. Other isomers weren't searched for, and may lie lower. The check that follows covers only the members that are marked as within it. On 23 measured adiabatic ionisation energies of transition metals' compounds (small oxides, carbonyls, Cp compounds and three monofluorides), ωB97M-V is off by a mean of 0.22 eV (2.9%), which passes the limit of 5% that was set beforehand, as do its trends."], "members": [{"member": "TiCl3", "note": "CCSD(T) is unsure, since its triples move it by 0.73 eV for this value.", "ωB97M-V": 9.18, "PBE0-D3(BJ)": 8.98, "r²SCAN-D4": 8.67, "B2GP-PLYP-D3(BJ)": 8.76, "CCSD(T)": 8.86}, {"member": "TiCl2Br", "note": "ωB97M-V is 0.37 eV from CCSD(T) for this value, so the main value is unsure. CCSD(T) is unsure, since its triples move it by 0.76 eV for this value.", "ωB97M-V": 9.09, "PBE0-D3(BJ)": 8.87, "r²SCAN-D4": 8.56, "B2GP-PLYP-D3(BJ)": 8.6, "CCSD(T)": 8.73}, {"member": "TiClBr2", "note": "ωB97M-V is 0.41 eV from CCSD(T) for this value, so the main value is unsure. CCSD(T) is unsure, since its triples move it by 0.80 eV for this value.", "ωB97M-V": 9.02, "PBE0-D3(BJ)": 8.78, "r²SCAN-D4": 8.47, "B2GP-PLYP-D3(BJ)": 8.45, "CCSD(T)": 8.61}, {"member": "TiBr3", "note": "ωB97M-V is 0.44 eV from CCSD(T) for this value, so the main value is unsure. CCSD(T) is unsure, since its triples move it by 0.83 eV for this value.", "ωB97M-V": 8.94, "PBE0-D3(BJ)": 8.69, "r²SCAN-D4": 8.38, "B2GP-PLYP-D3(BJ)": 8.3, "CCSD(T)": 8.5}], "agreement": {"margin": 0.05, "all methods": {"on_each_member's_sign": {"agree": 4, "disagree": 0}, "on_each_pair's_order": {"agree": 6, "disagree": 0}}, "PBE0-D3(BJ) against ωB97M-V": {"on_each_member's_sign": {"agree": 4, "disagree": 0}, "on_each_pair's_order": {"agree": 6, "disagree": 0}, "mean_difference": -0.228, "mean_absolute_difference_as_percent_of_the_mean_size": 2.5, "mean_absolute_difference_in_changes_between_members_as_percent_of_their_mean_size": 21.5}, "r²SCAN-D4 against ωB97M-V": {"on_each_member's_sign": {"agree": 4, "disagree": 0}, "on_each_pair's_order": {"agree": 6, "disagree": 0}, "mean_difference": -0.537, "mean_absolute_difference_as_percent_of_the_mean_size": 5.9, "mean_absolute_difference_in_changes_between_members_as_percent_of_their_mean_size": 21.5}, "B2GP-PLYP-D3(BJ) against ωB97M-V": {"on_each_member's_sign": {"agree": 4, "disagree": 0}, "on_each_pair's_order": {"agree": 6, "disagree": 0}, "mean_difference": -0.53, "mean_absolute_difference_as_percent_of_the_mean_size": 5.9, "mean_absolute_difference_in_changes_between_members_as_percent_of_their_mean_size": 93.7}, "CCSD(T) against ωB97M-V": {"on_each_member's_sign": {"agree": 4, "disagree": 0}, "on_each_pair's_order": {"agree": 6, "disagree": 0}, "mean_difference": -0.382, "mean_absolute_difference_as_percent_of_the_mean_size": 4.2, "mean_absolute_difference_in_changes_between_members_as_percent_of_their_mean_size": 51.9}}}, {"quantity": "the adiabatic electron affinity, in eV", "methods_and_checks": ["Single points in PySCF, in a triple-zeta basis with diffuse functions (quadruple zeta for CCSD(T)), on ωB97X-D3(BJ) structures, with a shared spin–orbit shift and, unless the value is vertical, zero-point energy. A member may never have been made. Each ion has the lowest form that any start reached. Other isomers weren't searched for, and may lie lower. The check that follows covers only the members that are marked as within it. On 36 measured adiabatic electron affinities of transition metals' compounds (mostly oxides and carbonyls, with only two halides), ωB97M-V is off by a mean of 0.20 eV (9.8%), which passes the limit of 12% that was set beforehand, as do its trends."], "members": [{"member": "TiCl3", "ωB97M-V": 2.18, "PBE0-D3(BJ)": 2.04, "r²SCAN-D4": 1.84, "B2GP-PLYP-D3(BJ)": 2.0, "CCSD(T)": 1.96}, {"member": "TiCl2Br", "ωB97M-V": 2.28, "PBE0-D3(BJ)": 2.12, "r²SCAN-D4": 1.92, "B2GP-PLYP-D3(BJ)": 2.07, "CCSD(T)": 2.05}, {"member": "TiClBr2", "ωB97M-V": 2.37, "PBE0-D3(BJ)": 2.2, "r²SCAN-D4": 1.99, "B2GP-PLYP-D3(BJ)": 2.14, "CCSD(T)": 2.13}, {"member": "TiBr3", "ωB97M-V": 2.45, "PBE0-D3(BJ)": 2.25, "r²SCAN-D4": 2.03, "B2GP-PLYP-D3(BJ)": 2.18, "CCSD(T)": 2.19}], "agreement": {"margin": 0.05, "all methods": {"on_each_member's_sign": {"agree": 4, "disagree": 0}, "on_each_pair's_order": {"agree": 5, "disagree": 0, "too_close_to_tell": 1}}, "PBE0-D3(BJ) against ωB97M-V": {"on_each_member's_sign": {"agree": 4, "disagree": 0}, "on_each_pair's_order": {"agree": 5, "disagree": 0, "too_close_to_tell": 1}, "mean_difference": -0.167, "mean_absolute_difference_as_percent_of_the_mean_size": 7.2, "mean_absolute_difference_in_changes_between_members_as_percent_of_their_mean_size": 21.1}, "r²SCAN-D4 against ωB97M-V": {"on_each_member's_sign": {"agree": 4, "disagree": 0}, "on_each_pair's_order": {"agree": 5, "disagree": 0, "too_close_to_tell": 1}, "mean_difference": -0.375, "mean_absolute_difference_as_percent_of_the_mean_size": 16.2, "mean_absolute_difference_in_changes_between_members_as_percent_of_their_mean_size": 28.9}, "B2GP-PLYP-D3(BJ) against ωB97M-V": {"on_each_member's_sign": {"agree": 4, "disagree": 0}, "on_each_pair's_order": {"agree": 5, "disagree": 0, "too_close_to_tell": 1}, "mean_difference": -0.223, "mean_absolute_difference_as_percent_of_the_mean_size": 9.6, "mean_absolute_difference_in_changes_between_members_as_percent_of_their_mean_size": 32.2}, "CCSD(T) against ωB97M-V": {"on_each_member's_sign": {"agree": 4, "disagree": 0}, "on_each_pair's_order": {"agree": 6, "disagree": 0}, "mean_difference": -0.238, "mean_absolute_difference_as_percent_of_the_mean_size": 10.2, "mean_absolute_difference_in_changes_between_members_as_percent_of_their_mean_size": 14.4}}}, {"quantity": "the peak of the total cross section for ionisation by electrons, in Å²", "methods_and_checks": ["The binary-encounter-Bethe (BEB) model, on PySCF's Hartree–Fock orbitals with its threshold moved to DFT's ionisation energy, or on G₀W₀'s levels from ωB97X-D3(BJ). Both have core potentials beyond Ne. On 1 measured peak cross section of a transition metal's compound, BEB on Hartree–Fock's levels is off by 0.30 Å² (2.0%), but that is too few to judge."], "members": [{"member": "TiCl3", "BEB on Hartree–Fock's levels": 12.0, "BEB on G₀W₀'s levels": 13.5}, {"member": "TiCl2Br", "BEB on Hartree–Fock's levels": 12.9, "BEB on G₀W₀'s levels": 14.3}, {"member": "TiClBr2", "BEB on Hartree–Fock's levels": 13.7, "BEB on G₀W₀'s levels": 15.2}, {"member": "TiBr3", "BEB on Hartree–Fock's levels": 14.6, "BEB on G₀W₀'s levels": 16.1}], "agreement": {"BEB on G₀W₀'s levels against BEB on Hartree–Fock's levels": {"on_each_member's_sign": {"agree": 4, "disagree": 0}, "on_each_pair's_order": {"agree": 6, "disagree": 0}, "mean_difference": 1.48, "mean_absolute_difference_as_percent_of_the_mean_size": 11.1, "mean_absolute_difference_in_changes_between_members_as_percent_of_their_mean_size": 3.5}}}, {"quantity": "the mean static electronic polarisability, in Å³", "methods_and_checks": ["ωB97M-V without its VV10 term, in PySCF, with all electrons in x2c-TZVPPall and diffuse functions. The polarisability is the electronic part alone, from the dipole in small static fields. The check that follows covers only the members that are marked as within it. On 16 measured polarisabilities (of hydrides, halides, three metallocenes and OsO4), ωB97M-V is off by a mean of 0.31 Å³ (3.6%), which passes the limit of 6% that was set beforehand, as do its trends."], "members": [{"member": "TiCl3", "ωB97M-V": 11.4}, {"member": "TiCl2Br", "ωB97M-V": 12.6}, {"member": "TiClBr2", "ωB97M-V": 13.8}, {"member": "TiBr3", "ωB97M-V": 15.0}]}]}